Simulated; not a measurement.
{"subject": "Diffusion of one Cu adatom on one layer of pseudomorphic Ir on Cu(111)", "series": ["Adatoms on one layer of pseudomorphic Ir on Cu(111), in which the adatom changes", "Cu adatoms on Cu(111), with a pseudomorphic cap beneath them, in which the cap changes"], "substrate": "The cell has Cu₄₈Ir₁₆ and one adatom, in 10.07 × 10.07 Å at 60°, and is 21.7 Å high. It was cut from the fcc crystal (a = 3.561 Å in r²SCAN+rVV10), with close-packed rows along x, and its lowest 32 atoms are held. The added element's arrangement is a chosen model, begun on the sites that continue the metal's own stacking, and wasn't compared with others, such as mixed, clustered or misfitted ones. The clean slab was relaxed in each semilocal method, also from one random shake, which found nothing lower by over 0.02 eV. The lowest site's slab was also relaxed without its adatom. That found nothing lower in PBEsol and RPBE. It ended under that clean slab, by 0.23 eV in r²SCAN+rVV10 (with atoms moved by up to 0.8 Å). So there adsorption energies count from that reconstructed layer, which this cell's size may select, and whose arrangement the site may or may not share. The clean surface's other values, the changes from it and the names of places are of the first structure. No other reconstruction was tried, whatever the real face does.", "method": {"r²SCAN+rVV10": "Plane-wave PAW in the DFT code, with a cutoff of 570 eV (the middle of a smooth one), 3 × 3 k-points centred on Γ, Gaussian smearing of 0.15 eV extrapolated to zero, and a dipole correction. Sites and saddles were run without spin, unless a test of each found a lower magnetic state. Each site and saddle is converged to 0.03 eV/Å on DFT's own forces, and each saddle's DFT curvature along its path is negative or nearly zero, unless a doubt says otherwise. Forces had an SCF tolerance of 1e-6 eV an atom, which is looser than the default. Each energy had the default, and the program's search for lower electronic states.", "PBEsol": "Converged in the same way at its own lattice constant (+0.1%), with a cutoff of 420 eV. r²SCAN+rVV10's points didn't give its barriers, so it had a search of its own, from those paths.", "RPBE": "Converged in the same way at its own lattice constant (+3.2%), with a cutoff of 420 eV. r²SCAN+rVV10's points didn't give its barriers, so it had a search of its own, from those paths.", "search": "The learned potential PET-MAD-S v1.6.0 and then PET-OMAD-S v1.0.0, corrected to this case's 76 r²SCAN+rVV10 points, proposed the structures. From 6 unlike places it found 11 sites and traced 26 paths between sites, and 6 exchanges with one surface atom, of which DFT followed the lowest if it came within about 0.6 eV of the hops. Every energy here is DFT's, but which sites a saddle joins, and the stability of each point in other directions, rest on that corrected potential. An exchange that DFT didn't follow can still end far below the adatom's lowest site.", "left_out": "The energies have no zero-point or thermal part, and no spin–orbit coupling. The cell is neutral, and the surface has no defects but those named."}, "known_errors": ["No measurement on a strained, capped, alloyed or partly covered metal was compared. Against 87 measured barriers on flat faces, mostly of metals, r²SCAN+rVV10's median error is 26% (0.08 eV), more often too high than too low, which misses our mark of 20%. Between cases that share an adatom or a substrate and differ by over 0.1 eV, it has the right order in 169 of 186 pairs, with a mean error of 47% of the mean difference. The measurements have errors too, and those of different laboratories sometimes differ severalfold. On the 67 that all three have, the median errors are 25% in r²SCAN+rVV10, 26% in PBEsol and 19% in RPBE.", "Against 26 measured adsorption energies of metal atoms, nearly all on metals, r²SCAN+rVV10's median error is 26% (0.53 eV; always guessing the measured median gives 15%), and it binds too strongly in 21. That misses our mark of 10%.", "A harder search from other starts, begun on another potential, was made for 24 random cases of this sort. It changed none of 31 barriers by over 0.03 eV, and 2 more had a value in only one of the searches. Rearranged structures are only met by chance, and it met one over 0.1 eV below the usual search's lowest in 1 of those cases. In one its lowest site was 1.6 eV (20%) higher.", "In 15 random cases on flat metals, two more layers with a finer k-mesh and more vacuum changed barriers by a mean of 0.01 eV (2% of their mean size) and at most 0.03 eV, and adsorption energies by a mean of 0.04 eV (1% or less of their mean size) and at most 0.14 eV. In 1 case the larger cell gave no barrier. In one more the two cells' lowest sites were unlike structures, 2.8 eV apart.", "In 11 random cases on flat metals, a wider cell changed barriers by a mean of 0.01 eV (3% of their mean size) and at most 0.07 eV, and adsorption energies by a mean of 0.04 eV (1% of their mean size) and at most 0.11 eV. In one more the two cells' lowest sites were unlike structures, 1.1 eV apart."], "meanings": "An adsorption energy is from the clean slab and the free atom, and is negative where the atom binds. A barrier for hopping is the highest saddle on the lowest route that was found from the adatom's lowest site to a copy of it, less that site's energy. A structure counts as rearranged, and not as a site, if an atom of the slab has left its place, or if the adatom lies over 2 Å below where it would touch the slab from above (by covalent radii).", "doubts": ["Some of these results are doubtful; see the notes after them."], "energies_eV": {"barrier for hopping, in the easiest direction": {"r²SCAN+rVV10": 0.335, "PBEsol": 0.164, "RPBE": 0.11}, "adsorption energy": {"r²SCAN+rVV10": -3.649, "PBEsol": -3.358, "RPBE": -2.55}}, "agreement_between_methods": ["The barrier for hopping spans 0.225 eV among these 3 methods, or 111% of their mean size.", "The adsorption energy spans 1.099 eV among these 3 methods, or 34% of their mean size.", "They agree on the sign of each energy that more than one of them gives."], "rates_per_second": {"about": "At 25, 100, 250 and 400 °C, for crossing one copy of that saddle from the site that its barrier counts from, by transition-state theory with no tunnelling or recrossing. The prefactors haven't been checked against measurements, and an error of 0.1 eV in a barrier changes a rate 49-fold at 25 °C and 5.6-fold at 400 °C.", "hopping, in the easiest direction": {"prefactor": "6.2e12, 7.8e12, 1.1e13, 1.4e13 (assumed to be kT/h, so these rates may be tenfold off or more)", "note": "The barrier is under 3 kT from 250 °C in RPBE, and from 400 °C in PBEsol. The motion is then no longer by separate hops, and the rate is only a scale.", "r²SCAN+rVV10": "1.4e7, 2.3e8, 6.5e9, 4.4e10", "PBEsol": "1.0e10, 4.7e10, 2.9e11, 8.3e11", "RPBE": "8.6e10, 2.5e11, 9.5e11, 2.1e12", "fastest_over_slowest": "6.4e3, 1.1e3, 1.5e2, 48"}}, "routes_in_r²SCAN+rVV10": {"barrier for hopping, in the easiest direction": "Routes of this height span the whole plane. On the corrected potential one of them has 3 moves, of 0.7, 1.3 and 0.7 Å, and advances by (1.2, -2.2) Å. At its highest saddle it is mostly the surface's atoms that move."}, "sites_and_saddles_in_r²SCAN+rVV10": {"lowest site": {"nearest_neighbours_A": "2 Ir at 2.49, 1 Ir at 2.65, 1 Ir at 2.67", "height_over_the_clean_slab's_outermost_atom_A": 1.96, "most_displaced_atom_of_the_slab": "Ir, by 0.86 Å", "adatom's_Bader_charge_e": 0.37, "adatom's_Hirshfeld_moment_muB": 0.0, "atoms_around_the_adatom_A": "Cu 0.00 0.00 0.00; Ir -1.00 -0.90 -2.10; Ir 0.28 1.32 -2.10; Ir -2.08 1.20 -1.10; Ir 1.65 -0.95 -1.87; Ir -3.37 -0.97 -1.16; Ir -0.85 3.41 -1.16; Ir 0.40 -3.14 -2.00; Ir 2.92 1.23 -2.00"}, "saddle of the hop": {"energy_over_the_lowest_site_eV": 0.335, "nearest_neighbours_A": "1 Ir at 2.50, 1 Ir at 2.56, 1 Ir at 2.57, 1 Ir at 2.59", "height_over_the_clean_slab's_outermost_atom_A": 2.07, "most_displaced_atom_of_the_slab": "Ir, by 0.88 Å", "adatom's_Bader_charge_e": 0.35, "adatom's_Hirshfeld_moment_muB": 0.0, "adatom's_rough_share_of_the_motion_along_the_path": 0.05, "atoms_around_the_adatom_A": "Cu 0.00 0.00 0.00; Ir -1.27 -0.27 -2.13; Ir 1.28 -0.14 -2.21; Ir 0.01 2.02 -1.60; Ir 0.10 -2.25 -1.29; Ir -2.58 -2.23 -1.19; Ir -2.47 2.07 -2.12; Ir 2.59 -2.27 -1.86; Ir 2.50 2.12 -2.17"}, "other site 1": {"energy_over_the_lowest_site_eV": 0.071, "nearest_neighbours_A": "2 Ir at 2.47, 1 Ir at 2.53", "height_over_the_clean_slab's_outermost_atom_A": 2.37, "most_displaced_atom_of_the_slab": "Ir, by 0.83 Å", "adatom's_Bader_charge_e": 0.35, "adatom's_Hirshfeld_moment_muB": 0.0, "atoms_around_the_adatom_A": "Cu 0.00 0.00 0.00; Ir 0.62 1.83 -1.54; Ir 1.90 -0.38 -1.54; Ir -0.51 -0.30 -2.46; Ir -1.76 1.89 -2.47; Ir 0.76 -2.47 -2.47; Ir -3.14 -0.36 -2.40; Ir -1.88 -2.54 -2.40"}, "other site 2": {"energy_over_the_lowest_site_eV": 0.078, "nearest_neighbours_A": "1 Ir at 2.47, 1 Ir at 2.48, 1 Ir at 2.67, 1 Ir at 2.72", "height_over_the_clean_slab's_outermost_atom_A": 2.01, "most_displaced_atom_of_the_slab": "Ir, by 0.87 Å", "adatom's_Bader_charge_e": 0.38, "adatom's_Hirshfeld_moment_muB": 0.0, "atoms_around_the_adatom_A": "Cu 0.00 0.00 0.00; Ir 0.99 0.92 -2.07; Ir -0.30 -1.32 -2.07; Ir 2.09 -1.21 -1.15; Ir -1.67 0.96 -1.92; Ir 3.39 0.96 -1.20; Ir 0.86 -3.41 -1.20; Ir -0.41 3.15 -2.06; Ir -2.93 -1.22 -2.06"}}, "in_the_other_searches": {"PBEsol": {"lowest site": {"nearest_neighbours_A": "2 Ir at 2.49, 1 Ir at 2.62, 1 Ir at 2.67", "size_of_the_adatom's_moment_muB": 0.0}, "saddle of the easiest hop": {"place": "a bridge", "nearest_neighbours_A": "2 Ir at 2.48, 1 Ir at 2.63, 1 Ir at 2.66", "size_of_the_adatom's_moment_muB": 0.0}}, "RPBE": {"lowest site": {"place": "an hcp hollow (above an atom of the second layer)", "nearest_neighbours_A": "1 Ir at 2.52, 2 Ir at 2.53", "size_of_the_adatom's_moment_muB": 0.0}, "saddle of the easiest hop": {"place": "a bridge", "nearest_neighbours_A": "2 Ir at 2.49, 1 Ir at 2.84, 1 Ir at 2.85", "size_of_the_adatom's_moment_muB": 0.0}}}, "clean_surface": {"work_function_eV": {"r²SCAN+rVV10": 5.76, "PBEsol": 5.72, "RPBE": 5.53}, "top_layer's_d_band_centre_from_the_Fermi_level_eV": {"r²SCAN+rVV10": {"Ir": -2.49}}}, "free_atom": {"moment_muB": {"r²SCAN+rVV10": 1.0, "PBEsol": 1.0, "RPBE": 1.0}}, "notes_on_the_results": {"doubts": ["The separate search in PBEsol and RPBE gave a lower barrier for hopping in the easiest direction. Its saddle isn't quite r²SCAN+rVV10's, so the difference may be a missed path's, and not the functional's.", "At the lowest site an atom far from the adatom has moved by 0.8 Å, so its energy probably depends on the cell's size.", "At the other site 2 an atom far from the adatom has moved by 0.8 Å, so its energy probably depends on the cell's size.", "For the saddle of the hop, the program warned in r²SCAN+rVV10 that it couldn't rule out a lower magnetic state."]}, "run_times": ["r²SCAN+rVV10 relaxation of a bulk metal in the DFT code (1 atoms): 8 s on 8 vCPUs (AMD EPYC).", "r²SCAN+rVV10 relaxation of a clean slab (64 atoms): 889 s on 16 vCPUs (AMD EPYC).", "search for sites and paths on the learned potential PET-MAD-S v1.6.0 (65 atoms): 3,566 s on 8 vCPUs (AMD EPYC).", "r²SCAN+rVV10 single points that steer the search in the DFT code, 17 runs (65 atoms): 59 to 268 s each on 16 vCPUs (AMD EPYC).", "search for sites and paths on the learned potential PET-OMAD-S v1.0.0, corrected to the DFT points so far, 13 runs (65 atoms): 267 to 1,674 s each on 8 vCPUs (AMD EPYC).", "r²SCAN+rVV10 points that settle a minimum, and its search for lower states, in the DFT code, 3 runs (65 atoms): 533 to 646 s each on 16 vCPUs (AMD EPYC).", "r²SCAN+rVV10 points that settle a saddle, and its search for lower states, in the DFT code, 2 runs (65 atoms): 1,060 to 1,508 s each on 16 vCPUs (AMD EPYC).", "r²SCAN+rVV10 single point of a clean slab, with the search for lower states, in the DFT code (64 atoms): 807 s on 16 vCPUs (AMD EPYC).", "r²SCAN+rVV10 states of a free atom in the DFT code (1 atoms): 40 s on 8 vCPUs (AMD EPYC).", "PBEsol relaxation of a bulk metal in the DFT code (1 atoms): 7 s on 8 vCPUs (AMD EPYC).", "PBEsol relaxation of a clean slab, 2 runs (64 atoms): 15 to 177 s each on 16 vCPUs (AMD EPYC).", "PBEsol single point of a clean slab, with the search for lower states, in the DFT code (64 atoms): 260 s on 16 vCPUs (AMD EPYC).", "PBEsol states of a free atom in the DFT code (1 atoms): 11 s on 8 vCPUs (AMD EPYC).", "PBEsol points that settle a minimum, and its search for lower states, in the DFT code, 4 runs (65 atoms): 266 to 358 s each on 16 vCPUs (AMD EPYC).", "PBEsol points that settle a saddle, and its search for lower states, in the DFT code, 5 runs (65 atoms): 248 to 390 s each on 16 vCPUs (AMD EPYC).", "PBEsol single points that steer the search in the DFT code, 9 runs (65 atoms): 34 to 158 s each on 16 vCPUs (AMD EPYC).", "RPBE relaxation of a bulk metal in the DFT code (1 atoms): 6 s on 8 vCPUs (AMD EPYC).", "RPBE relaxation of a clean slab, 2 runs (64 atoms): 20 to 181 s each on 16 vCPUs (AMD EPYC).", "RPBE single point of a clean slab, with the search for lower states, in the DFT code (64 atoms): 306 s on 16 vCPUs (AMD EPYC).", "RPBE states of a free atom in the DFT code (1 atoms): 11 s on 8 vCPUs (AMD EPYC).", "RPBE points that settle a minimum, and its search for lower states, in the DFT code, 3 runs (65 atoms): 401 to 422 s each on 16 vCPUs (AMD EPYC).", "RPBE points that settle a saddle, and its search for lower states, in the DFT code, 3 runs (65 atoms): 119 to 337 s each on 16 vCPUs (AMD EPYC).", "search for sites and paths on the learned potential PET-MAD-S v1.6.0, corrected to the DFT points so far, 4 runs (65 atoms): 81 to 520 s each on 8 vCPUs (AMD EPYC).", "RPBE single points that steer the search in the DFT code (65 atoms): 85 s on 16 vCPUs (AMD EPYC).", "search for sites and paths on the learned potential PET-OMAD-S v1.0.0, corrected to the DFT points so far (65 atoms): 767 s on 16 vCPUs (AMD EPYC).", "r²SCAN+rVV10 points that settle a minimum, and its search for lower states, in the DFT code (65 atoms): 70 s on one H100.", "PBEsol points that settle a minimum, and its search for lower states, in the DFT code (65 atoms): 34 s on one H100.", "RPBE points that settle a minimum, and its search for lower states, in the DFT code (65 atoms): 36 s on one H100.", "r²SCAN+rVV10 relaxation of a clean slab (64 atoms): 13 s on one H100.", "r²SCAN+rVV10 single point of a clean slab, with the search for lower states, in the DFT code (64 atoms): 35 s on one H100.", "PBEsol relaxation of a clean slab (64 atoms): 11 s on one H100.", "PBEsol single point of a clean slab, with the search for lower states, in the DFT code (64 atoms): 18 s on one H100.", "RPBE relaxation of a clean slab (64 atoms): 17 s on one H100.", "RPBE single point of a clean slab, with the search for lower states, in the DFT code (64 atoms): 23 s on one H100."]}